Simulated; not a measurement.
{"formula": "W2MoS6", "space_group": "P3m1", "property": "lattice thermal conductivity", "of": {"temperature_K": 300}, "method": {"name": "harmonic phonons by finite displacements in r²SCAN+rVV10", "program": "Our DFT code for the forces and phonopy 4.13 for the interpolation, with our own scripts for the force constants and sums", "known_error": "In our tests of r²SCAN, 11 of 136 crystals with a measured structure had an imaginary mode, and in 7 crystals whose lowest mode was at 20i to 73i cm⁻¹, VASP's lay within 9 cm⁻¹ of it."}, "notes": ["The values leave out spin–orbit coupling."], "caution": "Some of these results are doubtful; see the notes after them.", "values": {"conductivity_W_per_m_K": null}, "structure": {"cell": {"a": 3.17, "c": 19.295}, "sites": [["W", "1a", 0, 0, 0], ["W", "1b", "1/3", "2/3", 0.3237], ["Mo", "1a", 0, 0, 0.6467], ["S", "1a", 0, 0, 0.2427], ["S", "1a", 0, 0, 0.4047], ["S", "1b", "1/3", "2/3", 0.081], ["S", "1b", "1/3", "2/3", 0.566], ["S", "1b", "1/3", "2/3", 0.7274], ["S", "1b", "1/3", "2/3", 0.919]], "relaxed_in": "r²SCAN+rVV10", "starting_structure": "a calculated one from the Alexandria database"}, "ground_state": {"method": "r²SCAN+rVV10", "program": "our DFT code", "energy_above_hull_meV_per_atom": 8, "magnetic_order": "none"}, "notes_on_the_results": {"notes": ["No conductivity was calculated, since the Boltzmann equation needs every phonon to be real.", "There are imaginary modes at 1 of the 8 wavevectors that were calculated. The lowest calculated mode is 11i cm⁻¹ at A. It has 48% of its kinetic energy on W, 31% on S and 21% on Mo, and moves the atoms mostly perpendicular to c. So the crystal would probably distort at 0 K, unless zero-point motion prevents it. Heat can make such a structure stable, which harmonic phonons can't show.", "The remaining notes are on the crystal's structure and ground state.", "At its size, the gap in r²SCAN+rVV10 is typically 20 to 40% too narrow, by our tests, and can be under half the real one."]}, "run_times": {"this_property": ["Our DFT code, r²SCAN+rVV10 single point (9 atoms, 216 k-points): 17 s on 4 vCPUs (AMD EPYC).", "Our DFT code, r²SCAN+rVV10 single point, 106 runs: from 7 s (9 atoms, 216 k-points) to 64 s (54 atoms, 36 k-points) on 16 vCPUs, summing to 49 min.", "Our DFT code, r²SCAN DFPT permittivity and Born charges with their ground state (9 atoms, 144 k-points, further k-points of its own for the field's response): 28 s on 16 vCPUs (AMD EPYC).", "phonopy, phonon spectrum and thermal properties from given force constants (9 atoms): 3 s on 4 vCPUs (Intel Xeon).", "phonopy, phonon density of states from given force constants (9 atoms): 2 s on 4 vCPUs (Intel Xeon).", "Together these used 13 vCPU-hours."]}}